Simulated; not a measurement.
{"formula": "RbPtNp2S4", "space_group": "Cmcm", "property": "plasma frequency and Fermi velocity", "method": {"name": "r²SCAN", "program": "The DFT code and BoltzTraP2 26.3.1", "known_error": "In our tests on 28 metals, its plasma frequencies missed the measured ones by 13% in the median and were mostly too high, most of all in the magnets Fe and FeSn, at 1.7 and 2.6 times the measured."}, "notes": ["BoltzTraP2 interpolated the bands from 648 irreducible k-points. The sums over the Fermi surface are at 300 K, without spin–orbit coupling. The plasma frequency is Drude's, unscreened. All electrons are taken to have one mean free path λ, which isn't calculated. Correlations that make electrons heavier are left out.", "In reality an actinide's 5f bands are much changed by spin–orbit coupling and by correlation, which are left out, so these figures are only a rough guide wherever those bands reach the Fermi level.", "These are the figures of the magnetic order that is given, and can change much with that order.", "The remaining notes are on the crystal's structure and ground state.", "A partly filled 5f shell has several states in r²SCAN, and a calculation can end in one that is up to 0.1 eV per atom above the lowest, with another gap and another ranking of the magnetic orders. In our tests, r²SCAN's volumes for metals with moments on uranium, plutonium or americium ran from 6% too small to 15% too large.", "The ground state's moments on neptunium are the spins alone, without the orbital moments that spin–orbit coupling brings. The real moments on neptunium, and their order, may be quite different, and in many such metals they vanish.", "DFT can miss strong correlation in the 5f bands of neptunium, so the real states at the Fermi level may be quite different.", "r²SCAN can give a metal moments that are too large, or that the real one lacks, and can choose the wrong order."], "structure": {"cell": {"a": 4.073, "b": 13.925, "c": 13.882}, "sites": [["Rb", "4c", 0, 0.1088, 0.25], ["Pt", "4c", 0, 0.8427, 0.25], ["Np", "8f", 0, 0.3657, 0.0647], ["S", "4a", 0, 0, 0], ["S", "4c", 0, 0.4293, 0.25], ["S", "8f", 0, 0.2629, 0.6059]], "relaxed_in": "r²SCAN", "starting_structure": "a calculated one from the Alexandria database"}, "values": {"plasma_frequency_eV": 1.17, "rms_fermi_velocity_1e5_m_per_s": 2.0, "resistivity_times_mean_free_path_1e-16_ohm_m2": 78.5, "lowest_plasma_frequency_eV": 0.23, "highest_plasma_frequency_eV": 1.65, "resistivity_times_mean_free_path_along_best_axis_1e-16_ohm_m2": 44.7, "resistivity_times_mean_free_path_along_worst_axis_1e-16_ohm_m2": null, "spin_polarisation_of_current_percent": 20}, "ground_state": {"method": "r²SCAN", "program": "dft", "energy_above_hull_meV_per_atom": 67, "magnetic_order": "ferromagnetic"}, "notes_on_the_results": {"notes": ["The plasma frequency is 1.65 eV along a, 1.17 along c and 0.23 along b, with a root mean square of 1.17.", "The resistivity times λ is 44.7 × 10⁻¹⁶ Ω m² along a, 66.7 along c and 1100 along b, with a harmonic mean of 78.5. A product of over 999 isn't given as a value, since it is only rough, and the k-mesh's noise can make it far too low.", "The mean plasma frequency is 0.91 eV for the majority spin and 0.74 eV for the minority spin, which add in squares. In these sums the two spins have 0.25 and 0.07 states per eV and atom, with root-mean-square velocities of 1.75 and 2.69 × 10⁵ m/s. With one relaxation time, the current's spin polarisation is 20%, in favour of the majority spin."]}, "run_times": {"this_property": ["r²SCAN single point with band energies, 8 runs (16 atoms, 240 k-points, spin-polarised): from 2.2 min (bands at 258 k-points) to 7.7 min (bands at 320 k-points) on 16 vCPUs, summing to 34 min.", "BoltzTraP2, band interpolation and Boltzmann transport, 4 runs (16 atoms, 13 bands): from 3 s (50 irreducible k-points) to 5 s (648 irreducible k-points) on 4 vCPUs (AMD EPYC), summing to 14 s.", "Together these used 9.2 vCPU-hours."]}}